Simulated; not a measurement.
{"formula": "Cr5Ta3N4", "space_group": "P4mm", "property": "Bader charges", "method": {"name": "r²SCAN, with Bader's analysis of the density", "program": "our DFT code", "known_error": "In our tests on over 100 crystals, our DFT code's and VASP's mean charges of an element differed by 0.01 e in the median, and by about 0.3 e at most, in perchlorates, where our DFT code's match a calculation with all the electrons."}, "notes": ["Sites are numbered by element in the order of the structure's list, and are given only where an element's atoms differ by 0.05 e or more.", "A Bader charge is not an oxidation state: in a salt it's usually smaller, and in an alloy it also counts how the atoms share the space.", "Our own script averages the atoms' charges, and gives any maximum of the density on a bond between two like atoms of a non-metal or metalloid to those atoms.", "Electrons between the atoms, as in an electride, count as an atom's unless the density has a maximum there.", "The values leave out spin–orbit coupling.", "The remaining notes are on the crystal's structure and ground state.", "r²SCAN can give a metal moments that are too large, or that the real one lacks, and can choose the wrong order.", "r²SCAN puts the magnetic metals Cr, Fe and Co too low in energy beside many of their compounds, so this crystal's energy above the hull may be too high."], "caution": "The crystal's structure or ground state is in some doubt; see the notes after the results.", "values": {"mean_charges_e": {"Cr": 0.39, "Ta": 1.68, "N": -1.75}, "charges_of_unlike_sites_e": {"Cr1": 0.04, "Cr2": 1.27, "Cr3": 0.13, "Cr4": 0.37, "Cr5": 0.14, "Ta1": 1.62, "Ta2": 1.77, "Ta3": 1.64, "N1": -1.78, "N2": -1.79, "N3": -1.63, "N4": -1.79}, "mean_basin_volumes_Å3": {"Cr": 11.3, "Ta": 11.7, "N": 9.9}}, "structure": {"cell": {"a": 2.997, "c": 14.641}, "sites": [["Cr", "1a", 0, 0, 0], ["Cr", "1a", 0, 0, 0.2088], ["Cr", "1a", 0, 0, 0.4938], ["Cr", "1b", 0.5, 0.5, 0.0894], ["Cr", "1b", 0.5, 0.5, 0.5822], ["Ta", "1a", 0, 0, 0.7], ["Ta", "1b", 0.5, 0.5, 0.3722], ["Ta", "1b", 0.5, 0.5, 0.8811], ["N", "1a", 0, 0, 0.3532], ["N", "1a", 0, 0, 0.8578], ["N", "1b", 0.5, 0.5, 0.2213], ["N", "1b", 0.5, 0.5, 0.7244]], "relaxed_in": "r²SCAN", "starting_structure": "a calculated one from the Materials Project"}, "ground_state": {"method": "r²SCAN", "program": "our DFT code", "energy_above_hull_meV_per_atom": 69, "magnetic_order": "ferrimagnetic", "kind_of_order_is_decided_in_this_method": false}, "notes_on_the_results": {"notes": ["The remaining notes are on the crystal's structure and ground state.", "The magnetic order is undecided, since the lowest states are too close to rank with confidence."]}, "run_times": {"this_property": ["Our DFT code, r²SCAN single point with Bader charges (12 atoms, 676 k-points, spin-polarised): 74 s on 16 vCPUs (AMD EPYC)."]}}